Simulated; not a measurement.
{"material": "TaRu on 6H-SiC(000-1)", "family": "contacts to silicon carbide", "design": {"semiconductor": "6H-SiC", "face": "(000-1)", "contact": "TaRu"}, "name": "TaRu on 6H-SiC(000-1)", "semiconductor": "6H-SiC", "semiconductor_face": "(000-1)", "contact": "TaRu", "contact_structure": "relaxed from COD 1523017", "contact_space_group": "P4/mmm", "spin": "none, so any magnetic order is left out", "terminating_element": null, "segregated_element": null, "method": "Periodic cells of alternating semiconductor and contact, each with two interfaces and its own orientation of the contact, which takes the strain. The learned potential PET-MAD chose each cell's endings and arrangement. Our DFT code then relaxed all but the semiconductor's middle in r²SCAN (PAW, 480 eV). A barrier joins r²SCAN's Fermi level to the bulk's HSE06 band edges through the electrostatic potential in that middle, with spin–orbit coupling in the valence edge. It is the named face's, and the interface energy is the mean of that face's and the opposite one's. The interface energy is against the bulk semiconductor and the strained contact, whose strain energy is the learned potential's, at the chemical potentials given, which are in the middle of any range that is left free, and against the pure element for any added atoms. That with no reservoir has each cell at the potentials that favour it least, of those that the two crystals allow. A relaxation has settled once its forces are under 0.12 eV/Å and the next step promises under 0.03 eV, or once they are under 0.35 eV/Å and two steps have gained under 0.03 eV.", "check_against_measurements": {"summary": "This method failed its comparison with measurements on such contacts. Against 8 published barriers of cleanly laid or reacted contacts on bare 6H-SiC, it was 0.39 eV off (root mean square), and 0.18 eV too high on average. Seven more, on oxygen-covered 3C-SiC, were 0.71 eV too low. Over all 15, the difference between two contacts was 0.51 eV off, which is worse than the 0.41 eV of predicting none, and had the right sign in only 12 of 23 pairs that differ by 0.2 eV or more. Most compounds, and interface energies, are unchecked. The calculated gaps are 0.11 to 0.14 eV under the measured ones in Hara's thesis (Kyoto University). So these values are this method's, and aren't known to be a real contact's.", "properties": {}}, "notes": ["on this polar face the barrier is rough, as the potential's slope in the semiconductor's middle is followed in a straight line to the face", "every interface is clean and at 0 K; the search lets the outer 3 to 4 Å of each crystal mix, which for a reactive metal can take up most or all of the contact, as that may be only 11 Å thick", "the search is short and can miss the lowest arrangement, and the barriers have no image lowering or band bending", "the k-mesh is shifted to leave out the zone's centre, so states at a band's very edge aren't sampled; a negative barrier means that the Fermi level lies in the band, and its size is rough", "VASP supplied the band edges' small steps from the k-mesh to the true extrema, and the spin–orbit shift", "the search could add or remove outer atoms, so the element that meets the contact needn't be the one that usually ends this face"], "caution": "Some of these results are doubtful; see the notes after them.", "electron_barrier_eV": 0.85, "hole_barrier_eV": 2.06, "hse06_band_gap_eV": 2.91, "interface_energy_J_per_m2": 1.21, "interface_energy_with_no_reservoir_J_per_m2": 1.62, "values_are": "means over the cells", "cells_without_a_result": 0, "barrier_standard_error_eV": 0.14, "barrier_standard_error_is": "from the 0.27 eV by which such a contact's cells usually scatter", "chemical_potentials_against_the_elements_eV": {"Si": -0.36, "C": -0.36, "Ta": -0.35, "Ru": -0.35}, "cells": [{"contact_face": "(100)", "contact_strains_percent": [4.9, 1.0], "area_angstrom2": 65.6, "formula": "C60Ru30Si65Ta31", "electron_barrier_eV": 1.16, "hole_barrier_eV": 1.75, "interface_energy_J_per_m2": 1.05, "rough_electron_barrier_at_the_opposite_face_eV": 0.67, "k_mesh": [4, 4, 1], "largest_force_eV_per_angstrom": 0.168, "relaxation_settled": true, "thickest_mixed_layer_angstrom": 1.7, "contact_atoms": 61, "contact_atoms_over_3.6_angstrom_from_the_semiconductors": 34, "structure_from_the_learned_potential": {"lattice_angstrom": [[6.153, 0.0, 0.0], [0.0, 10.658, 0.0], [1.527, -2.251, 35.089]], "species": ["Ta", "Ta", "Ta", "Ta", "Ta", "Ta", "Ru", "Ru", "Ru", "Ru", "Ru", "Ru", "C", "Ta", "Ta", "Ta", "Ta", "C", "Ta", "Ta", "C", "C", "Si", "Ta", "Si", "Si", "Si", "Si", "Si", "Si", "Si", "Si", "C", "C", "C", "C", "C", "C", "C", "C", "Si", "Si", "Si", "Si", "Si", "Si", "Si", "Si", "C", "C", "C", "C", "C", "C", "C", "C", "Si", "Si", "Si", "Si", "Si", "Si", "Si", "Si", "C", "C", "C", "C", "C", "C", "C", "C", "Si", "Si", "Si", "Si", "Si", "Si", "Si", "Si", "C", "C", "C", "C", "C", "C", "C", "C", "Si", "Si", "Si", "Si", "Si", "Si", "Si", "Si", "C", "C", "C", "C", "C", "C", "C", "C", "Si", "Si", "Si", "Si", "Si", "Si", "Si", "Si", "C", "C", "C", "C", "C", "C", "C", "C", "Si", "Si", "Si", "Si", "Si", "Si", "Si", "Si", "C", "C", "C", "C", "C", "C", "C", "C", "Si", "Si", "Si", "Si", "Si", "Si", "Si", "Si", "Ru", "Ru", "Ru", "Ru", "Ru", "Ru", "Ta", "Ta", "Ta", "Ta", "Ta", "Ta", "Ru", "Ru", "Ru", "Ru", "Ru", "Ru", "Ta", "Ta", "Ta", "Ta", "Ta", "Ta", "Ru", "Ru", "Ru", "Ru", "Ru", "Ru", "Ta", "Ta", "Ta", "Ta", "Ta", "Ta", "Ru", "Ru", "Ru", "Ru", "Ru", "Ru"], "cartesian_positions_angstrom": [[1.556, 2.113, -13.866], [4.605, 2.112, -13.866], [4.625, 5.57, -13.349], [1.54, 5.57, -13.349], [1.52, 9.304, -13.044], [4.649, 9.306, -13.036], [3.08, 7.212, -12.054], [3.077, 3.571, -12.135], [3.08, 0.74, -12.178], [6.155, 3.656, -12.139], [6.159, 0.838, -12.264], [6.155, 7.283, -11.976], [3.077, 9.249, -11.409], [1.584, 5.261, -10.422], [4.572, 5.26, -10.42], [4.64, 2.194, -10.264], [1.52, 2.192, -10.26], [3.078, 6.707, -10.01], [4.62, 8.167, -9.89], [1.539, 8.171, -9.894], [3.078, 3.72, -9.888], [6.155, 3.78, -9.865], [6.15, 10.407, -10.254], [3.083, 10.566, -9.714], [3.078, 3.606, -7.961], [6.155, 3.627, -7.95], [4.647, 6.153, -7.898], [1.504, 6.155, -7.899], [6.154, 8.915, -7.821], [3.078, 8.882, -7.78], [1.496, 0.895, -7.858], [4.658, 0.896, -7.857], [4.623, 2.704, -7.332], [1.533, 2.703, -7.333], [4.62, 7.96, -7.282], [1.535, 7.961, -7.282], [3.077, 0.027, -7.243], [3.076, 5.336, -7.232], [-0.0, 5.321, -7.174], [6.154, 10.666, -7.186], [6.154, 5.324, -5.32], [1.538, 7.979, -5.351], [0.001, 0.004, -5.316], [1.537, 2.677, -5.379], [3.077, 5.329, -5.348], [4.617, 7.979, -5.351], [3.078, 10.672, -5.349], [4.615, 2.678, -5.378], [4.613, 6.216, -4.718], [6.154, 8.873, -4.733], [4.612, 0.901, -4.732], [6.152, 3.544, -4.732], [1.54, 6.216, -4.718], [3.077, 8.883, -4.744], [1.542, 0.901, -4.732], [3.075, 3.55, -4.743], [4.615, 6.217, -2.831], [6.153, 8.882, -2.831], [4.615, 0.888, -2.831], [6.153, 3.553, -2.831], [1.538, 6.217, -2.831], [3.077, 8.882, -2.831], [1.538, 0.888, -2.831], [3.077, 3.553, -2.831], [3.077, 7.105, -2.204], [4.615, 9.77, -2.204], [3.077, 1.776, -2.204], [4.615, 4.441, -2.204], [6.153, 7.105, -2.204], [1.538, 9.77, -2.204], [6.153, 1.776, -2.204], [1.538, 4.441, -2.204], [3.077, 7.105, -0.317], [4.615, 9.77, -0.317], [3.077, 1.776, -0.317], [4.615, 4.441, -0.317], [6.153, 7.105, -0.317], [1.538, 9.77, -0.317], [6.153, 1.776, -0.317], [1.538, 4.441, -0.317], [6.153, 5.329, 0.307], [1.538, 7.993, 0.307], [0.0, 0.0, 0.307], [1.538, 2.664, 0.307], [3.077, 5.329, 0.307], [4.615, 7.993, 0.307], [3.077, 10.658, 0.307], [4.615, 2.664, 0.307], [6.153, 5.329, 2.2], [1.538, 7.993, 2.2], [0.0, 0.0, 2.2], [1.538, 2.664, 2.2], [3.077, 5.329, 2.2], [4.615, 7.993, 2.2], [3.077, 10.658, 2.2], [4.615, 2.664, 2.2], [3.077, 7.105, 2.831], [4.615, 9.77, 2.831], [3.077, 1.776, 2.831], [4.615, 4.441, 2.831], [6.153, 7.105, 2.831], [1.538, 9.77, 2.831], [6.153, 1.776, 2.831], [1.538, 4.441, 2.831], [3.076, 7.122, 4.688], [4.615, 9.775, 4.747], [3.077, 1.758, 4.741], [4.616, 4.428, 4.696], [6.153, 7.123, 4.688], [1.538, 9.775, 4.747], [6.153, 1.759, 4.744], [1.537, 4.428, 4.696], [4.616, 6.222, 5.261], [6.153, 8.884, 5.384], [4.614, 0.884, 5.425], [6.153, 3.538, 5.342], [1.538, 6.223, 5.261], [3.076, 8.883, 5.384], [1.539, 0.884, 5.425], [3.077, 3.54, 5.328], [4.615, 6.224, 7.097], [1.537, 6.224, 7.097], [3.076, 3.547, 7.203], [-0.001, 3.542, 7.227], [-0.0, 8.872, 7.295], [3.076, 8.872, 7.296], [4.615, 0.886, 7.364], [1.538, 0.886, 7.364], [3.076, 5.339, 7.682], [-0.0, 5.337, 7.684], [4.614, 7.937, 7.851], [1.538, 7.937, 7.85], [4.61, 2.713, 7.914], [1.542, 2.714, 7.914], [0.0, 10.636, 7.994], [3.077, 10.637, 7.998], [3.077, 5.642, 9.476], [0.002, 5.638, 9.474], [4.628, 7.563, 9.727], [1.534, 7.564, 9.727], [4.42, 2.992, 9.811], [1.736, 2.993, 9.812], [0.003, 10.58, 9.935], [3.079, 10.551, 9.939], [1.534, 5.139, 11.112], [4.621, 5.138, 11.111], [4.617, 9.161, 11.344], [1.537, 9.161, 11.343], [4.62, 1.251, 11.342], [1.537, 1.25, 11.342], [3.078, 7.128, 12.256], [0.001, 7.117, 12.258], [-0.002, 3.239, 12.278], [3.074, 3.251, 12.309], [6.152, 10.529, 13.055], [3.075, 10.518, 13.066], [1.536, 5.198, 13.975], [4.612, 5.198, 13.972], [4.612, 8.401, 14.118], [1.537, 8.4, 14.114], [1.531, 1.95, 14.13], [4.611, 1.949, 14.133], [0.004, 10.51, 15.8], [-0.003, 6.847, 15.497], [-0.003, 3.529, 15.494], [3.078, 10.51, 15.802], [3.074, 6.845, 15.496], [3.074, 3.527, 15.5], [1.533, 1.968, 17.095], [1.534, 8.376, 17.106], [1.534, 5.191, 17.099], [4.611, 1.97, 17.101], [4.612, 8.375, 17.114], [4.611, 5.192, 17.091], [-0.007, 10.476, 18.441], [-0.003, 6.872, 18.72], [-0.004, 3.506, 18.661], [3.066, 10.476, 18.442], [3.073, 6.872, 18.719], [3.073, 3.506, 18.662], [1.531, 1.859, 20.046], [1.532, 8.411, 20.097], [1.533, 5.218, 20.217], [4.608, 1.873, 20.061], [4.609, 8.386, 20.133], [4.61, 5.212, 20.185]]}, "structure_relaxed_in_r2scan": {"lattice_angstrom": [[6.153, 0.0, 0.0], [0.0, 10.658, 0.0], [1.541, -2.194, 35.068]], "species": ["Ta", "Ta", "Ta", "Ta", "Ta", "Ta", "Ru", "Ru", "Ru", "Ru", "Ru", "Ru", "C", "Ta", "Ta", "Ta", "Ta", "C", "Ta", "Ta", "C", "C", "Si", "Ta", "Si", "Si", "Si", "Si", "Si", "Si", "Si", "Si", "C", "C", "C", "C", "C", "C", "C", "C", "Si", "Si", "Si", "Si", "Si", "Si", "Si", "Si", "C", "C", "C", "C", "C", "C", "C", "C", "Si", "Si", "Si", "Si", "Si", "Si", "Si", "Si", "C", "C", "C", "C", "C", "C", "C", "C", "Si", "Si", "Si", "Si", "Si", "Si", "Si", "Si", "C", "C", "C", "C", "C", "C", "C", "C", "Si", "Si", "Si", "Si", "Si", "Si", "Si", "Si", "C", "C", "C", "C", "C", "C", "C", "C", "Si", "Si", "Si", "Si", "Si", "Si", "Si", "Si", "C", "C", "C", "C", "C", "C", "C", "C", "Si", "Si", "Si", "Si", "Si", "Si", "Si", "Si", "C", "C", "C", "C", "C", "C", "C", "C", "Si", "Si", "Si", "Si", "Si", "Si", "Si", "Si", "Ru", "Ru", "Ru", "Ru", "Ru", "Ru", "Ta", "Ta", "Ta", "Ta", "Ta", "Ta", "Ru", "Ru", "Ru", "Ru", "Ru", "Ru", "Ta", "Ta", "Ta", "Ta", "Ta", "Ta", "Ru", "Ru", "Ru", "Ru", "Ru", "Ru", "Ta", "Ta", "Ta", "Ta", "Ta", "Ta", "Ru", "Ru", "Ru", "Ru", "Ru", "Ru"], "cartesian_positions_angstrom": [[1.552, 2.204, -13.876], [4.597, 2.203, -13.872], [4.646, 5.594, -13.41], [1.504, 5.596, -13.41], [1.507, 9.309, -13.088], [4.642, 9.31, -13.084], [3.075, 7.124, -12.06], [3.074, 3.71, -12.199], [3.072, 0.77, -12.273], [6.152, 3.774, -12.164], [6.153, 0.857, -12.373], [6.152, 7.334, -12.065], [3.073, 9.222, -11.447], [1.573, 5.195, -10.379], [4.578, 5.194, -10.379], [4.626, 2.133, -10.403], [1.525, 2.134, -10.401], [3.076, 6.676, -10.026], [4.624, 8.121, -9.924], [1.528, 8.124, -9.927], [3.076, 3.665, -9.901], [6.152, 3.718, -9.842], [6.147, 10.353, -10.353], [3.08, 10.543, -9.724], [3.077, 3.595, -7.954], [6.153, 3.613, -7.941], [4.645, 6.089, -7.894], [1.508, 6.09, -7.894], [6.153, 8.9, -7.859], [3.077, 8.866, -7.807], [1.498, 0.92, -7.898], [4.656, 0.921, -7.896], [4.62, 2.7, -7.29], [1.533, 2.7, -7.291], [4.62, 7.942, -7.307], [1.533, 7.942, -7.307], [3.077, 0.011, -7.266], [3.076, 5.317, -7.194], [0.0, 5.302, -7.142], [6.154, 10.658, -7.219], [6.153, 5.317, -5.312], [1.537, 7.973, -5.364], [-0.001, -0.0, -5.346], [1.538, 2.672, -5.369], [3.077, 5.323, -5.338], [4.615, 7.975, -5.364], [3.077, 10.665, -5.367], [4.616, 2.674, -5.368], [4.613, 6.222, -4.705], [6.153, 8.87, -4.739], [4.613, 0.89, -4.73], [6.154, 3.54, -4.71], [1.541, 6.22, -4.705], [3.076, 8.879, -4.748], [1.54, 0.888, -4.73], [3.076, 3.548, -4.721], [4.615, 6.217, -2.831], [6.153, 8.882, -2.831], [4.615, 0.888, -2.831], [6.153, 3.553, -2.831], [1.538, 6.217, -2.831], [3.077, 8.882, -2.831], [1.538, 0.888, -2.831], [3.077, 3.553, -2.831], [3.077, 7.105, -2.204], [4.615, 9.77, -2.204], [3.077, 1.776, -2.204], [4.615, 4.441, -2.204], [6.153, 7.105, -2.204], [1.538, 9.77, -2.204], [6.153, 1.776, -2.204], [1.538, 4.441, -2.204], [3.077, 7.105, -0.317], [4.615, 9.77, -0.317], [3.077, 1.776, -0.317], [4.615, 4.441, -0.317], [6.153, 7.105, -0.317], [1.538, 9.77, -0.317], [6.153, 1.776, -0.317], [1.538, 4.441, -0.317], [6.153, 5.329, 0.307], [1.538, 7.993, 0.307], [0.0, 0.0, 0.307], [1.538, 2.664, 0.307], [3.077, 5.329, 0.307], [4.615, 7.993, 0.307], [3.077, 10.658, 0.307], [4.615, 2.664, 0.307], [6.153, 5.329, 2.2], [1.538, 7.993, 2.2], [0.0, 0.0, 2.2], [1.538, 2.664, 2.2], [3.077, 5.329, 2.2], [4.615, 7.993, 2.2], [3.077, 10.658, 2.2], [4.615, 2.664, 2.2], [3.077, 7.105, 2.831], [4.615, 9.77, 2.831], [3.077, 1.776, 2.831], [4.615, 4.441, 2.831], [6.153, 7.105, 2.831], [1.538, 9.77, 2.831], [6.153, 1.776, 2.831], [1.538, 4.441, 2.831], [3.076, 7.122, 4.7], [4.615, 9.771, 4.756], [3.076, 1.751, 4.737], [4.617, 4.433, 4.696], [6.153, 7.123, 4.701], [1.538, 9.77, 4.756], [6.154, 1.759, 4.744], [1.536, 4.433, 4.696], [4.615, 6.222, 5.275], [6.153, 8.879, 5.399], [4.616, 0.882, 5.414], [6.153, 3.544, 5.325], [1.538, 6.222, 5.275], [3.076, 8.879, 5.396], [1.538, 0.882, 5.415], [3.077, 3.537, 5.297], [4.613, 6.221, 7.119], [1.54, 6.222, 7.118], [3.077, 3.537, 7.159], [-0.001, 3.548, 7.209], [-0.0, 8.862, 7.326], [3.077, 8.868, 7.322], [4.616, 0.884, 7.357], [1.537, 0.885, 7.358], [3.076, 5.326, 7.68], [0.0, 5.342, 7.703], [4.608, 7.917, 7.89], [1.546, 7.917, 7.889], [4.612, 2.715, 7.868], [1.541, 2.717, 7.868], [0.0, 10.64, 7.996], [3.077, 10.642, 7.995], [3.077, 5.213, 9.499], [-0.0, 5.592, 9.515], [4.645, 7.557, 9.775], [1.509, 7.557, 9.774], [4.365, 3.052, 9.745], [1.788, 3.052, 9.745], [0.001, 10.644, 9.936], [3.076, 10.638, 9.938], [1.539, 5.255, 11.17], [4.614, 5.254, 11.17], [4.618, 9.258, 11.324], [1.537, 9.258, 11.322], [4.618, 1.34, 11.313], [1.535, 1.341, 11.315], [3.076, 7.245, 12.269], [0.0, 7.238, 12.3], [-0.0, 3.348, 12.256], [3.077, 3.36, 12.314], [6.155, 10.638, 13.07], [3.077, 10.64, 13.066], [1.536, 5.335, 13.975], [4.617, 5.334, 13.976], [4.613, 8.534, 14.089], [1.54, 8.533, 14.084], [1.532, 2.064, 14.093], [4.622, 2.064, 14.088], [-0.001, 10.622, 15.806], [0.001, 6.967, 15.492], [-0.001, 3.662, 15.455], [3.075, 10.628, 15.797], [3.076, 6.965, 15.489], [3.078, 3.66, 15.456], [1.539, 2.069, 17.033], [1.539, 8.514, 17.048], [1.539, 5.306, 17.07], [4.616, 2.077, 17.019], [4.616, 8.525, 17.066], [4.616, 5.307, 17.071], [0.001, 10.579, 18.412], [0.001, 6.989, 18.699], [0.001, 3.631, 18.595], [3.082, 10.578, 18.404], [3.078, 6.988, 18.698], [3.078, 3.631, 18.594], [1.54, 1.971, 19.963], [1.54, 8.562, 20.007], [1.539, 5.322, 20.142], [4.616, 1.979, 19.953], [4.616, 8.524, 20.058], [4.616, 5.29, 20.15]]}}, {"contact_face": "(110)", "contact_strains_percent": [1.5, -0.3], "area_angstrom2": 73.8, "formula": "C73Ru36Si81Ta33", "electron_barrier_eV": 0.77, "hole_barrier_eV": 2.13, "interface_energy_J_per_m2": 1.17, "rough_electron_barrier_at_the_opposite_face_eV": 1.06, "k_mesh": [4, 4, 1], "largest_force_eV_per_angstrom": 0.168, "relaxation_settled": true, "thickest_mixed_layer_angstrom": 0.0, "contact_atoms": 69, "contact_atoms_over_3.6_angstrom_from_the_semiconductors": 49, "structure_from_the_learned_potential": {"lattice_angstrom": [[6.153, 5.329, 0.0], [-4.615, 7.993, 0.0], [-1.26, 1.042, 36.965]], "species": ["Ta", "Ta", "Ta", "Ru", "Ta", "Ru", "Ru", "Ru", "Ru", "Ta", "Ru", "Ru", "Ru", "Ta", "Ru", "Ru", "Ta", "Ta", "Ta", "Ta", "C", "Si", "Si", "Si", "Si", "Si", "Si", "Si", "Si", "Si", "C", "C", "C", "C", "C", "C", "C", "C", "C", "Si", "Si", "Si", "Si", "Si", "Si", "Si", "Si", "Si", "C", "C", "C", "C", "C", "C", "C", "C", "C", "Si", "Si", "Si", "Si", "Si", "Si", "Si", "Si", "Si", "C", "C", "C", "C", "C", "C", "C", "C", "C", "Si", "Si", "Si", "Si", "Si", "Si", "Si", "Si", "Si", "C", "C", "C", "C", "C", "C", "C", "C", "C", "Si", "Si", "Si", "Si", "Si", "Si", "Si", "Si", "Si", "C", "C", "C", "C", "C", "C", "C", "C", "C", "Si", "Si", "Si", "Si", "Si", "Si", "Si", "Si", "Si", "C", "C", "C", "C", "C", "C", "C", "C", "C", "Si", "Si", "Si", "Si", "Si", "Si", "Si", "Si", "Si", "C", "C", "C", "C", "C", "C", "C", "C", "C", "Si", "Si", "Si", "Si", "Si", "Si", "Si", "Si", "Si", "C", "C", "C", "C", "C", "C", "C", "C", "C", "Si", "Si", "Si", "Si", "Si", "Si", "Si", "Si", "Si", "Ru", "Ru", "Ru", "Ru", "Ru", "Ru", "Ta", "Ta", "Ta", "Ta", "Ta", "Ta", "Ta", "Ta", "Ru", "Ru", "Ru", "Ru", "Ru", "Ru", "Ru", "Ru", "Ru", "Ru", "Ta", "Ta", "Ta", "Ta", "Ta", "Ru", "Ru", "Ru", "Ru", "Ru", "Ta", "Ta", "Ta", "Ta", "Ta", "Ru", "Ru", "Ru", "Ru", "Ru", "Ta", "Ta", "Ta", "Ta", "Ta"], "cartesian_positions_angstrom": [[2.54, 5.717, -14.84], [-0.877, 5.134, -14.745], [5.928, 6.123, -14.76], [4.18, 8.053, -14.814], [1.963, 9.738, -15.021], [0.194, 7.505, -14.801], [0.974, 3.239, -14.707], [0.176, 11.77, -14.78], [-2.914, 6.961, -14.798], [-1.55, 9.538, -14.552], [4.304, 5.916, -12.712], [0.708, 5.486, -12.734], [3.659, 10.123, -12.795], [2.298, 7.671, -12.862], [0.63, 9.606, -12.819], [-3.556, 9.054, -12.632], [-0.501, 3.122, -12.454], [2.903, 3.582, -12.572], [-1.349, 7.261, -12.547], [1.649, 11.897, -12.486], [-1.466, 9.434, -12.267], [-1.672, 4.487, -10.445], [1.431, 4.487, -10.466], [4.565, 4.532, -10.451], [1.526, 9.724, -10.506], [0.125, 7.07, -10.376], [-3.03, 7.19, -10.358], [-1.492, 9.67, -10.384], [3.149, 7.082, -10.38], [0.049, 1.687, -10.332], [3.046, 3.528, -9.918], [-1.503, 6.249, -9.784], [1.537, 11.572, -9.903], [1.606, 6.191, -9.706], [-0.073, 3.536, -9.84], [3.035, 8.874, -9.739], [4.646, 6.215, -9.664], [0.038, 8.862, -9.716], [-3.026, 8.902, -9.646], [3.063, 3.554, -7.935], [-1.525, 6.234, -7.873], [1.539, 11.561, -7.932], [1.558, 6.211, -7.836], [-0.03, 3.549, -7.907], [3.06, 8.88, -7.867], [0.018, 8.871, -7.852], [4.623, 6.213, -7.814], [-3.059, 8.888, -7.801], [0.0, 5.321, -7.266], [-3.084, 5.343, -7.284], [-0.002, 10.671, -7.301], [3.086, 5.307, -7.246], [1.531, 2.689, -7.27], [1.543, 7.987, -7.219], [1.548, 13.315, -7.238], [-1.522, 7.994, -7.22], [4.606, 7.999, -7.242], [3.073, 10.662, -5.365], [-1.53, 7.991, -5.336], [0.001, 10.666, -5.371], [4.616, 7.999, -5.343], [-0.005, 5.323, -5.356], [1.54, 7.992, -5.336], [0.007, -0.005, -5.343], [1.539, 2.679, -5.359], [3.077, 5.317, -5.346], [1.537, 11.544, -4.725], [-3.072, 8.892, -4.725], [3.079, 3.547, -4.722], [3.077, 8.886, -4.721], [-1.539, 6.212, -4.722], [0.002, 8.891, -4.722], [4.615, 6.214, -4.724], [0.003, 3.553, -4.72], [1.536, 6.209, -4.723], [1.538, 11.546, -2.831], [-3.077, 8.882, -2.831], [3.077, 3.553, -2.831], [3.077, 8.882, -2.831], [-1.538, 6.217, -2.831], [0.0, 8.882, -2.831], [4.615, 6.217, -2.831], [0.0, 3.553, -2.831], [1.538, 6.217, -2.831], [4.615, 4.441, -2.204], [0.0, 1.776, -2.204], [1.538, 4.441, -2.204], [1.538, 9.77, -2.204], [-3.077, 7.105, -2.204], [-1.538, 9.77, -2.204], [3.077, 7.105, -2.204], [-1.538, 4.441, -2.204], [0.0, 7.105, -2.204], [4.615, 4.441, -0.317], [0.0, 1.776, -0.317], [1.538, 4.441, -0.317], [1.538, 9.77, -0.317], [-3.077, 7.105, -0.317], [-1.538, 9.77, -0.317], [3.077, 7.105, -0.317], [-1.538, 4.441, -0.317], [0.0, 7.105, -0.317], [3.077, 10.658, 0.307], [-1.538, 7.993, 0.307], [0.0, 10.658, 0.307], [4.615, 7.993, 0.307], [0.0, 5.329, 0.307], [1.538, 7.993, 0.307], [0.0, 0.0, 0.307], [1.538, 2.664, 0.307], [3.077, 5.329, 0.307], [3.077, 10.658, 2.2], [-1.538, 7.993, 2.2], [0.0, 10.658, 2.2], [4.615, 7.993, 2.2], [0.0, 5.329, 2.2], [1.538, 7.993, 2.2], [0.0, 0.0, 2.2], [1.538, 2.664, 2.2], [3.077, 5.329, 2.2], [4.615, 4.441, 2.831], [0.0, 1.776, 2.831], [1.538, 4.441, 2.831], [1.538, 9.77, 2.831], [-3.077, 7.105, 2.831], [-1.538, 9.77, 2.831], [3.077, 7.105, 2.831], [-1.538, 4.441, 2.831], [0.0, 7.105, 2.831], [4.614, 4.441, 4.712], [-0.004, 1.774, 4.712], [1.536, 4.437, 4.71], [1.542, 9.767, 4.716], [-3.077, 7.104, 4.71], [-1.536, 9.768, 4.712], [3.076, 7.104, 4.714], [-1.539, 4.436, 4.716], [-0.002, 7.102, 4.713], [1.54, 11.548, 5.344], [-3.078, 8.881, 5.342], [3.074, 3.552, 5.344], [3.078, 8.878, 5.362], [-1.541, 6.213, 5.35], [0.003, 8.879, 5.352], [4.614, 6.217, 5.355], [0.0, 3.547, 5.353], [1.536, 6.212, 5.343], [1.532, 6.2, 7.217], [3.072, 3.545, 7.219], [1.546, 11.556, 7.222], [-3.079, 8.879, 7.22], [-1.539, 6.212, 7.232], [4.613, 6.218, 7.235], [0.005, 8.88, 7.235], [3.08, 8.883, 7.247], [-0.003, 3.542, 7.238], [0.005, 10.672, 7.828], [1.545, 7.969, 7.848], [-0.006, 5.317, 7.853], [-3.078, 5.336, 7.87], [-1.54, 7.993, 7.847], [3.078, 5.323, 7.843], [1.537, 2.65, 7.858], [-0.002, 0.009, 7.872], [-1.541, 2.658, 7.887], [1.548, 7.861, 9.705], [0.084, 10.748, 9.678], [-1.592, 8.009, 9.704], [3.066, 5.303, 9.705], [-0.009, 5.28, 9.73], [3.017, 10.669, 9.757], [1.586, 2.656, 9.733], [6.121, 5.365, 9.751], [-1.53, 2.7, 9.769], [-1.392, 9.76, 11.223], [-3.065, 7.158, 11.28], [-0.074, 7.11, 11.269], [4.631, 4.44, 11.302], [0.013, 1.789, 11.364], [3.054, 7.049, 11.391], [1.414, 9.587, 11.499], [1.606, 4.412, 11.561], [-1.595, 4.402, 11.657], [1.266, 6.722, 13.497], [1.892, 2.091, 13.449], [4.588, 7.293, 13.636], [-2.138, 6.274, 13.536], [0.478, 11.043, 13.574], [-4.475, 8.028, 13.686], [-0.486, 8.597, 13.713], [3.214, 4.942, 13.711], [2.584, 9.065, 13.763], [0.137, 4.189, 13.698], [2.792, 6.944, 15.834], [2.091, 11.19, 15.793], [0.372, 2.163, 15.776], [-0.208, 6.453, 15.768], [-1.124, 10.681, 15.784], [-1.76, 4.108, 15.59], [-2.445, 8.135, 15.544], [1.605, 4.566, 15.759], [0.927, 8.866, 15.898], [4.871, 5.08, 15.895], [2.884, 9.119, 17.871], [-3.991, 8.033, 17.883], [-0.064, 4.334, 17.894], [-0.979, 8.508, 17.893], [3.028, 4.805, 17.957], [-2.113, 6.137, 17.69], [1.844, 2.437, 17.911], [1.25, 6.851, 18.139], [0.601, 10.823, 18.091], [4.716, 7.209, 17.734], [2.564, 11.228, 19.98], [0.198, 2.192, 20.045], [-0.643, 6.399, 20.017], [-1.33, 10.674, 20.072], [3.234, 6.977, 19.994], [-2.496, 8.312, 20.068], [1.545, 4.725, 20.253], [0.95, 8.776, 20.073], [4.989, 4.976, 19.863], [-1.74, 4.01, 19.968]]}, "structure_relaxed_in_r2scan": {"lattice_angstrom": [[6.153, 5.329, 0.0], [-4.615, 7.993, 0.0], [-1.19, 1.209, 37.047]], "species": ["Ta", "Ta", "Ta", "Ru", "Ta", "Ru", "Ru", "Ru", "Ru", "Ta", "Ru", "Ru", "Ru", "Ta", "Ru", "Ru", "Ta", "Ta", "Ta", "Ta", "C", "Si", "Si", "Si", "Si", "Si", "Si", "Si", "Si", "Si", "C", "C", "C", "C", "C", "C", "C", "C", "C", "Si", "Si", "Si", "Si", "Si", "Si", "Si", "Si", "Si", "C", "C", "C", "C", "C", "C", "C", "C", "C", "Si", "Si", "Si", "Si", "Si", "Si", "Si", "Si", "Si", "C", "C", "C", "C", "C", "C", "C", "C", "C", "Si", "Si", "Si", "Si", "Si", "Si", "Si", "Si", "Si", "C", "C", "C", "C", "C", "C", "C", "C", "C", "Si", "Si", "Si", "Si", "Si", "Si", "Si", "Si", "Si", "C", "C", "C", "C", "C", "C", "C", "C", "C", "Si", "Si", "Si", "Si", "Si", "Si", "Si", "Si", "Si", "C", "C", "C", "C", "C", "C", "C", "C", "C", "Si", "Si", "Si", "Si", "Si", "Si", "Si", "Si", "Si", "C", "C", "C", "C", "C", "C", "C", "C", "C", "Si", "Si", "Si", "Si", "Si", "Si", "Si", "Si", "Si", "C", "C", "C", "C", "C", "C", "C", "C", "C", "Si", "Si", "Si", "Si", "Si", "Si", "Si", "Si", "Si", "Ru", "Ru", "Ru", "Ru", "Ru", "Ru", "Ta", "Ta", "Ta", "Ta", "Ta", "Ta", "Ta", "Ta", "Ru", "Ru", "Ru", "Ru", "Ru", "Ru", "Ru", "Ru", "Ru", "Ru", "Ta", "Ta", "Ta", "Ta", "Ta", "Ru", "Ru", "Ru", "Ru", "Ru", "Ta", "Ta", "Ta", "Ta", "Ta", "Ru", "Ru", "Ru", "Ru", "Ru", "Ta", "Ta", "Ta", "Ta", "Ta"], "cartesian_positions_angstrom": [[2.596, 5.692, -14.923], [-0.828, 5.157, -14.785], [6.024, 6.139, -14.766], [4.23, 8.066, -14.804], [2.016, 9.705, -15.069], [0.261, 7.505, -14.853], [1.022, 3.274, -14.738], [0.234, 11.768, -14.769], [-2.852, 6.967, -14.816], [-1.465, 9.595, -14.565], [4.352, 5.876, -12.673], [0.737, 5.5, -12.708], [3.721, 10.157, -12.789], [2.418, 7.609, -12.931], [0.754, 9.57, -12.828], [-3.537, 9.048, -12.6], [-0.423, 3.144, -12.513], [2.933, 3.571, -12.644], [-1.277, 7.305, -12.654], [1.669, 11.884, -12.521], [-1.405, 9.443, -12.288], [-1.665, 4.488, -10.446], [1.447, 4.485, -10.479], [4.584, 4.528, -10.447], [1.528, 9.705, -10.508], [0.1, 7.056, -10.381], [-3.005, 7.175, -10.382], [-1.488, 9.681, -10.402], [3.148, 7.088, -10.381], [0.057, 1.678, -10.343], [3.054, 3.534, -9.912], [-1.504, 6.23, -9.737], [1.553, 11.562, -9.895], [1.603, 6.192, -9.697], [-0.064, 3.535, -9.847], [3.048, 8.876, -9.725], [4.655, 6.218, -9.658], [0.025, 8.851, -9.718], [-3.012, 8.89, -9.649], [3.055, 3.557, -7.937], [-1.537, 6.233, -7.855], [1.544, 11.564, -7.933], [1.552, 6.205, -7.839], [-0.035, 3.553, -7.91], [3.053, 8.875, -7.866], [0.013, 8.874, -7.856], [4.625, 6.218, -7.818], [-3.059, 8.886, -7.809], [-0.009, 5.325, -7.249], [-3.089, 5.336, -7.265], [-0.005, 10.68, -7.299], [3.088, 5.309, -7.24], [1.523, 2.685, -7.262], [1.534, 7.98, -7.213], [1.548, 13.315, -7.229], [-1.524, 7.998, -7.21], [4.604, 8.004, -7.232], [3.062, 10.666, -5.36], [-1.534, 7.992, -5.338], [-0.007, 10.664, -5.375], [4.609, 7.999, -5.346], [-0.003, 5.326, -5.35], [1.534, 7.993, -5.338], [0.005, -0.006, -5.344], [1.532, 2.679, -5.356], [3.08, 5.321, -5.351], [1.524, 11.544, -4.719], [-3.075, 8.89, -4.72], [3.075, 3.552, -4.722], [3.071, 8.888, -4.716], [-1.544, 6.213, -4.718], [-0.002, 8.889, -4.716], [4.616, 6.217, -4.718], [-0.006, 3.555, -4.716], [1.541, 6.213, -4.718], [1.538, 11.546, -2.831], [-3.077, 8.882, -2.831], [3.077, 3.553, -2.831], [3.077, 8.882, -2.831], [-1.538, 6.217, -2.831], [0.0, 8.882, -2.831], [4.615, 6.217, -2.831], [0.0, 3.553, -2.831], [1.538, 6.217, -2.831], [4.615, 4.441, -2.204], [0.0, 1.776, -2.204], [1.538, 4.441, -2.204], [1.538, 9.77, -2.204], [-3.077, 7.105, -2.204], [-1.538, 9.77, -2.204], [3.077, 7.105, -2.204], [-1.538, 4.441, -2.204], [0.0, 7.105, -2.204], [4.615, 4.441, -0.317], [0.0, 1.776, -0.317], [1.538, 4.441, -0.317], [1.538, 9.77, -0.317], [-3.077, 7.105, -0.317], [-1.538, 9.77, -0.317], [3.077, 7.105, -0.317], [-1.538, 4.441, -0.317], [0.0, 7.105, -0.317], [3.077, 10.658, 0.307], [-1.538, 7.993, 0.307], [0.0, 10.658, 0.307], [4.615, 7.993, 0.307], [0.0, 5.329, 0.307], [1.538, 7.993, 0.307], [0.0, 0.0, 0.307], [1.538, 2.664, 0.307], [3.077, 5.329, 0.307], [3.077, 10.658, 2.2], [-1.538, 7.993, 2.2], [0.0, 10.658, 2.2], [4.615, 7.993, 2.2], [0.0, 5.329, 2.2], [1.538, 7.993, 2.2], [0.0, 0.0, 2.2], [1.538, 2.664, 2.2], [3.077, 5.329, 2.2], [4.615, 4.441, 2.831], [0.0, 1.776, 2.831], [1.538, 4.441, 2.831], [1.538, 9.77, 2.831], [-3.077, 7.105, 2.831], [-1.538, 9.77, 2.831], [3.077, 7.105, 2.831], [-1.538, 4.441, 2.831], [0.0, 7.105, 2.831], [4.62, 4.451, 4.712], [-0.0, 1.778, 4.718], [1.54, 4.441, 4.713], [1.544, 9.77, 4.722], [-3.075, 7.109, 4.715], [-1.532, 9.768, 4.718], [3.076, 7.111, 4.717], [-1.536, 4.44, 4.723], [0.0, 7.108, 4.719], [1.539, 11.552, 5.335], [-3.074, 8.885, 5.345], [3.083, 3.556, 5.328], [3.079, 8.881, 5.358], [-1.538, 6.219, 5.346], [0.006, 8.882, 5.36], [4.612, 6.226, 5.346], [0.005, 3.552, 5.351], [1.538, 6.215, 5.338], [1.535, 6.211, 7.222], [3.085, 3.554, 7.206], [1.548, 11.568, 7.214], [-3.077, 8.887, 7.235], [-1.538, 6.224, 7.238], [4.618, 6.226, 7.232], [0.004, 8.885, 7.259], [3.084, 8.883, 7.251], [0.006, 3.553, 7.246], [0.014, 10.684, 7.829], [1.545, 7.974, 7.871], [-0.002, 5.331, 7.86], [-3.081, 5.34, 7.845], [-1.544, 7.999, 7.884], [3.08, 5.326, 7.834], [1.557, 2.668, 7.854], [-0.004, 0.018, 7.869], [-1.532, 2.663, 7.89], [1.549, 7.857, 9.747], [0.103, 10.768, 9.693], [-1.634, 8.012, 9.772], [3.052, 5.256, 9.699], [-0.055, 5.319, 9.75], [3.0, 10.664, 9.718], [1.672, 2.665, 9.733], [6.113, 5.396, 9.758], [-1.498, 2.681, 9.785], [-1.329, 9.8, 11.265], [-3.14, 7.074, 11.285], [-0.083, 7.098, 11.353], [4.606, 4.472, 11.304], [0.114, 1.826, 11.319], [3.073, 6.991, 11.37], [1.459, 9.614, 11.503], [1.603, 4.426, 11.588], [-1.642, 4.45, 11.594], [1.44, 6.937, 13.568], [2.002, 2.405, 13.5], [4.752, 7.406, 13.519], [-2.0, 6.482, 13.53], [0.67, 11.159, 13.567], [-4.278, 8.155, 13.669], [-0.354, 8.765, 13.754], [3.321, 5.059, 13.694], [2.822, 9.251, 13.71], [0.082, 4.539, 13.687], [3.148, 7.167, 15.816], [2.351, 11.38, 15.776], [0.221, 2.354, 15.746], [-0.079, 6.665, 15.822], [-1.005, 10.864, 15.806], [-1.649, 4.345, 15.702], [-2.358, 8.422, 15.557], [1.738, 4.79, 15.783], [1.098, 9.058, 15.957], [5.029, 5.186, 15.815], [3.048, 9.32, 17.916], [-4.003, 8.22, 17.892], [0.046, 4.517, 17.924], [-0.858, 8.733, 17.926], [3.291, 4.999, 17.954], [-1.977, 6.412, 17.799], [1.938, 2.638, 17.922], [1.418, 7.035, 18.165], [0.724, 10.982, 18.114], [4.83, 7.397, 17.906], [2.671, 11.422, 20.031], [0.307, 2.37, 20.098], [-0.5, 6.595, 20.074], [-1.201, 10.861, 20.097], [3.377, 7.149, 20.09], [-2.382, 8.521, 20.106], [1.672, 4.906, 20.273], [1.096, 8.96, 20.087], [5.112, 5.109, 20.008], [-1.621, 4.227, 20.061]]}}, {"contact_face": "(110)", "contact_strains_percent": [1.2, -2.9], "area_angstrom2": 57.4, "formula": "C56Ru28Si64Ta27", "electron_barrier_eV": 0.64, "hole_barrier_eV": 2.27, "interface_energy_J_per_m2": 1.26, "rough_electron_barrier_at_the_opposite_face_eV": 0.9, "k_mesh": [6, 4, 1], "largest_force_eV_per_angstrom": 0.103, "relaxation_settled": true, "thickest_mixed_layer_angstrom": 0.8, "contact_atoms": 55, "contact_atoms_over_3.6_angstrom_from_the_semiconductors": 36, "structure_from_the_learned_potential": {"lattice_angstrom": [[4.615, 2.664, 0.0], [-7.692, 7.993, 0.0], [-1.201, 2.766, 37.466]], "species": ["Ru", "Ta", "Ta", "Ta", "Ru", "Ru", "Ru", "Ta", "Si", "Ru", "Ru", "Ru", "Ta", "Ta", "Ta", "Ru", "Si", "Si", "Si", "Si", "Si", "Si", "Si", "C", "C", "C", "C", "C", "C", "C", "Si", "Si", "Si", "Si", "Si", "Si", "Si", "C", "C", "C", "C", "C", "C", "C", "Si", "Si", "Si", "Si", "Si", "Si", "Si", "C", "C", "C", "C", "C", "C", "C", "Si", "Si", "Si", "Si", "Si", "Si", "Si", "C", "C", "C", "C", "C", "C", "C", "Si", "Si", "Si", "Si", "Si", "Si", "Si", "C", "C", "C", "C", "C", "C", "C", "Si", "Si", "Si", "Si", "Si", "Si", "Si", "C", "C", "C", "C", "C", "C", "C", "Si", "Si", "Si", "Si", "Si", "Si", "Si", "C", "C", "C", "C", "C", "C", "C", "Si", "Si", "Si", "Si", "Si", "Si", "Si", "C", "C", "C", "C", "C", "C", "C", "Si", "Si", "Si", "Si", "Si", "Si", "Si", "Ru", "Ru", "Ru", "Ta", "Ta", "Ta", "Ta", "Ru", "Ru", "Ru", "Ta", "Ta", "Ta", "Ta", "Ru", "Ru", "Ru", "Ru", "Ru", "Ru", "Ta", "Ta", "Ta", "Ta", "Ru", "Ru", "Ru", "Ru", "Ta", "Ta", "Ta", "Ta", "Ru", "Ru", "Ru", "Ru", "Ta", "Ta", "Ta", "Ta"], "cartesian_positions_angstrom": [[-5.676, 8.996, -14.909], [-5.053, 6.292, -14.832], [-3.45, 10.353, -14.864], [-1.976, 4.722, -14.653], [-2.752, 7.59, -14.846], [-0.846, 2.246, -14.654], [0.105, 6.406, -14.836], [1.218, 3.93, -14.53], [0.74, 1.38, -12.844], [-6.478, 6.994, -12.847], [2.892, 2.855, -12.702], [-3.822, 5.616, -12.693], [-4.102, 8.288, -12.633], [-2.74, 3.195, -12.467], [-1.348, 6.409, -12.528], [-0.006, 3.523, -12.122], [0.084, 7.214, -10.44], [-6.182, 7.1, -10.443], [-1.494, 4.46, -10.417], [3.025, 1.786, -10.379], [-3.15, 7.072, -10.4], [-0.016, 1.76, -10.358], [1.575, 4.384, -10.364], [-1.511, 6.257, -9.883], [-3.043, 3.555, -9.829], [-3.119, 8.872, -9.776], [3.088, 3.544, -9.709], [1.506, 0.885, -9.73], [0.013, 3.556, -9.749], [-4.653, 6.236, -9.68], [-1.526, 6.236, -7.922], [-3.057, 3.554, -7.9], [-3.095, 8.874, -7.872], [1.527, 0.882, -7.852], [3.082, 3.545, -7.826], [-4.629, 6.226, -7.836], [0.008, 3.553, -7.858], [-3.059, 5.331, -7.286], [0.008, 5.344, -7.289], [-1.551, 7.985, -7.256], [-1.533, 2.671, -7.253], [-3.08, 10.646, -7.233], [1.534, 2.666, -7.237], [-4.625, 7.998, -7.228], [-4.615, 7.997, -5.341], [-3.067, 5.33, -5.366], [-1.542, 7.989, -5.353], [-1.537, 2.67, -5.348], [0.002, 5.338, -5.365], [0.002, -0.005, -5.34], [1.537, 2.665, -5.341], [1.537, 0.889, -4.715], [-4.612, 6.212, -4.73], [-3.074, 8.879, -4.715], [-3.076, 3.556, -4.73], [-1.536, 6.215, -4.728], [3.077, 3.556, -4.721], [-0.0, 3.562, -4.727], [1.538, 0.888, -2.831], [-4.615, 6.217, -2.831], [-3.077, 8.882, -2.831], [-3.077, 3.553, -2.831], [-1.538, 6.217, -2.831], [3.077, 3.553, -2.831], [0.0, 3.553, -2.831], [0.0, 1.776, -2.204], [-6.153, 7.105, -2.204], [-4.615, 9.77, -2.204], [0.0, 7.105, -2.204], [-3.077, 7.105, -2.204], [1.538, 4.441, -2.204], [-1.538, 4.441, -2.204], [0.0, 1.776, -0.317], [-6.153, 7.105, -0.317], [-4.615, 9.77, -0.317], [0.0, 7.105, -0.317], [-3.077, 7.105, -0.317], [1.538, 4.441, -0.317], [-1.538, 4.441, -0.317], [-4.615, 7.993, 0.307], [-3.077, 5.329, 0.307], [-1.538, 7.993, 0.307], [-1.538, 2.664, 0.307], [0.0, 5.329, 0.307], [0.0, 0.0, 0.307], [1.538, 2.664, 0.307], [-4.615, 7.993, 2.2], [-3.077, 5.329, 2.2], [-1.538, 7.993, 2.2], [-1.538, 2.664, 2.2], [0.0, 5.329, 2.2], [0.0, 0.0, 2.2], [1.538, 2.664, 2.2], [0.0, 1.776, 2.831], [-6.153, 7.105, 2.831], [-4.615, 9.77, 2.831], [0.0, 7.105, 2.831], [-3.077, 7.105, 2.831], [1.538, 4.441, 2.831], [-1.538, 4.441, 2.831], [0.011, 1.786, 4.718], [-6.15, 7.096, 4.718], [-4.614, 9.77, 4.699], [0.0, 7.097, 4.716], [-3.078, 7.104, 4.707], [1.528, 4.442, 4.708], [-1.544, 4.436, 4.72], [1.555, 0.878, 5.357], [-4.6, 6.208, 5.351], [-3.092, 8.881, 5.342], [-3.08, 3.539, 5.359], [-1.547, 6.214, 5.345], [3.078, 3.562, 5.303], [-0.006, 3.566, 5.387], [3.087, 3.576, 7.151], [-1.561, 6.222, 7.221], [-3.105, 8.889, 7.22], [-4.588, 6.184, 7.232], [-6.127, 8.854, 7.241], [-3.08, 3.526, 7.245], [-0.019, 3.586, 7.297], [1.567, 2.674, 7.784], [-1.562, 8.024, 7.776], [-0.017, 0.031, 7.794], [-3.046, 5.265, 7.891], [-1.534, 2.635, 7.896], [-0.035, 5.398, 7.934], [-4.592, 7.938, 7.948], [1.841, 2.64, 9.578], [-1.604, 8.29, 9.601], [4.446, 2.796, 9.642], [-2.852, 4.933, 9.779], [-0.292, 5.891, 9.812], [-1.507, 2.516, 9.813], [-4.48, 7.446, 9.85], [-2.436, 6.779, 11.168], [0.526, 1.926, 11.264], [1.38, 5.765, 11.596], [-0.838, 4.232, 11.634], [-2.304, 9.734, 11.668], [-4.655, 5.358, 11.691], [2.838, 3.36, 11.731], [-4.651, 8.508, 11.909], [-2.832, 5.056, 13.732], [1.068, 3.71, 13.769], [-3.076, 7.669, 13.732], [1.516, 1.153, 13.83], [-0.413, 6.037, 13.796], [-1.362, 2.614, 13.821], [-5.52, 6.468, 14.025], [3.934, 2.382, 14.06], [1.184, 5.808, 16.026], [0.318, 1.749, 16.09], [-1.749, 7.013, 16.079], [-4.612, 8.392, 16.124], [-0.985, 4.226, 16.007], [2.472, 3.416, 16.05], [-4.025, 5.674, 16.041], [-2.346, 9.708, 16.133], [0.985, 3.713, 18.268], [3.888, 2.462, 18.262], [-2.697, 5.124, 18.278], [-5.504, 6.339, 18.316], [-1.464, 2.644, 18.235], [1.589, 1.107, 18.261], [-0.234, 6.171, 18.263], [-3.181, 7.69, 18.359], [0.16, 1.695, 20.424], [-4.817, 8.444, 20.433], [1.328, 5.878, 20.497], [-1.456, 6.975, 20.532], [2.384, 3.268, 20.41], [-2.451, 9.565, 20.492], [-0.873, 4.318, 20.429], [-3.857, 5.841, 20.63]]}, "structure_relaxed_in_r2scan": {"lattice_angstrom": [[4.615, 2.664, 0.0], [-7.692, 7.993, 0.0], [-1.203, 2.889, 37.466]], "species": ["Ru", "Ta", "Ta", "Ta", "Ru", "Ru", "Ru", "Ta", "Si", "Ru", "Ru", "Ru", "Ta", "Ta", "Ta", "Ru", "Si", "Si", "Si", "Si", "Si", "Si", "Si", "C", "C", "C", "C", "C", "C", "C", "Si", "Si", "Si", "Si", "Si", "Si", "Si", "C", "C", "C", "C", "C", "C", "C", "Si", "Si", "Si", "Si", "Si", "Si", "Si", "C", "C", "C", "C", "C", "C", "C", "Si", "Si", "Si", "Si", "Si", "Si", "Si", "C", "C", "C", "C", "C", "C", "C", "Si", "Si", "Si", "Si", "Si", "Si", "Si", "C", "C", "C", "C", "C", "C", "C", "Si", "Si", "Si", "Si", "Si", "Si", "Si", "C", "C", "C", "C", "C", "C", "C", "Si", "Si", "Si", "Si", "Si", "Si", "Si", "C", "C", "C", "C", "C", "C", "C", "Si", "Si", "Si", "Si", "Si", "Si", "Si", "C", "C", "C", "C", "C", "C", "C", "Si", "Si", "Si", "Si", "Si", "Si", "Si", "Ru", "Ru", "Ru", "Ta", "Ta", "Ta", "Ta", "Ru", "Ru", "Ru", "Ta", "Ta", "Ta", "Ta", "Ru", "Ru", "Ru", "Ru", "Ru", "Ru", "Ta", "Ta", "Ta", "Ta", "Ru", "Ru", "Ru", "Ru", "Ta", "Ta", "Ta", "Ta", "Ru", "Ru", "Ru", "Ru", "Ta", "Ta", "Ta", "Ta"], "cartesian_positions_angstrom": [[-5.611, 8.899, -14.904], [-5.017, 6.206, -14.872], [-3.397, 10.325, -14.956], [-1.993, 4.661, -14.684], [-2.749, 7.531, -14.837], [-0.838, 2.202, -14.7], [0.103, 6.334, -14.768], [1.264, 3.838, -14.586], [0.747, 1.311, -12.91], [-6.476, 6.912, -12.849], [3.009, 2.813, -12.714], [-3.827, 5.631, -12.657], [-4.129, 8.291, -12.671], [-2.722, 3.148, -12.533], [-1.376, 6.52, -12.603], [0.009, 3.427, -12.14], [0.086, 7.218, -10.439], [-6.169, 7.087, -10.46], [-1.498, 4.455, -10.458], [3.033, 1.812, -10.389], [-3.154, 7.084, -10.41], [-0.023, 1.753, -10.368], [1.587, 4.403, -10.383], [-1.51, 6.257, -9.889], [-3.045, 3.568, -9.81], [-3.11, 8.88, -9.763], [3.08, 3.558, -9.68], [1.512, 0.882, -9.742], [0.018, 3.561, -9.76], [-4.644, 6.238, -9.664], [-1.527, 6.233, -7.929], [-3.054, 3.558, -7.904], [-3.1, 8.872, -7.874], [1.526, 0.88, -7.867], [3.08, 3.545, -7.822], [-4.63, 6.225, -7.834], [0.012, 3.554, -7.873], [-3.059, 5.333, -7.272], [0.008, 5.342, -7.286], [-1.553, 7.983, -7.246], [-1.53, 2.675, -7.245], [-3.078, 10.646, -7.223], [1.531, 2.663, -7.229], [-4.629, 7.997, -7.216], [-4.62, 7.997, -5.34], [-3.067, 5.33, -5.365], [-1.545, 7.987, -5.354], [-1.536, 2.669, -5.352], [0.001, 5.335, -5.37], [0.002, -0.006, -5.341], [1.534, 2.662, -5.344], [1.535, 0.889, -4.706], [-4.614, 6.213, -4.724], [-3.077, 8.878, -4.708], [-3.078, 3.554, -4.726], [-1.535, 6.215, -4.721], [3.076, 3.554, -4.716], [-0.0, 3.56, -4.72], [1.538, 0.888, -2.831], [-4.615, 6.217, -2.831], [-3.077, 8.882, -2.831], [-3.077, 3.553, -2.831], [-1.538, 6.217, -2.831], [3.077, 3.553, -2.831], [0.0, 3.553, -2.831], [0.0, 1.776, -2.204], [-6.153, 7.105, -2.204], [-4.615, 9.77, -2.204], [0.0, 7.105, -2.204], [-3.077, 7.105, -2.204], [1.538, 4.441, -2.204], [-1.538, 4.441, -2.204], [0.0, 1.776, -0.317], [-6.153, 7.105, -0.317], [-4.615, 9.77, -0.317], [0.0, 7.105, -0.317], [-3.077, 7.105, -0.317], [1.538, 4.441, -0.317], [-1.538, 4.441, -0.317], [-4.615, 7.993, 0.307], [-3.077, 5.329, 0.307], [-1.538, 7.993, 0.307], [-1.538, 2.664, 0.307], [0.0, 5.329, 0.307], [0.0, 0.0, 0.307], [1.538, 2.664, 0.307], [-4.615, 7.993, 2.2], [-3.077, 5.329, 2.2], [-1.538, 7.993, 2.2], [-1.538, 2.664, 2.2], [0.0, 5.329, 2.2], [0.0, 0.0, 2.2], [1.538, 2.664, 2.2], [0.0, 1.776, 2.831], [-6.153, 7.105, 2.831], [-4.615, 9.77, 2.831], [0.0, 7.105, 2.831], [-3.077, 7.105, 2.831], [1.538, 4.441, 2.831], [-1.538, 4.441, 2.831], [0.008, 1.784, 4.726], [-6.15, 7.096, 4.724], [-4.616, 9.772, 4.708], [0.003, 7.098, 4.721], [-3.076, 7.105, 4.712], [1.531, 4.442, 4.714], [-1.544, 4.439, 4.725], [1.552, 0.876, 5.355], [-4.598, 6.208, 5.346], [-3.093, 8.882, 5.339], [-3.078, 3.54, 5.352], [-1.544, 6.218, 5.343], [3.077, 3.564, 5.306], [-0.006, 3.566, 5.381], [3.08, 3.576, 7.166], [-1.554, 6.228, 7.229], [-3.106, 8.886, 7.225], [-4.586, 6.184, 7.236], [-6.14, 8.85, 7.25], [-3.078, 3.533, 7.245], [-0.024, 3.583, 7.3], [1.561, 2.67, 7.782], [-1.556, 8.033, 7.779], [-0.034, 0.021, 7.804], [-3.038, 5.27, 7.89], [-1.546, 2.64, 7.892], [-0.028, 5.399, 7.927], [-4.596, 7.937, 7.932], [1.796, 2.628, 9.59], [-1.58, 8.311, 9.616], [4.438, 2.796, 9.666], [-2.795, 4.963, 9.791], [-0.294, 5.833, 9.82], [-1.498, 2.582, 9.817], [-4.467, 7.456, 9.836], [-2.472, 6.843, 11.134], [0.487, 1.874, 11.198], [1.341, 5.797, 11.592], [-0.814, 4.22, 11.688], [-2.285, 9.762, 11.686], [-4.614, 5.376, 11.676], [2.722, 3.438, 11.759], [-4.635, 8.615, 11.835], [-2.762, 5.088, 13.772], [1.048, 3.7, 13.824], [-3.096, 7.669, 13.683], [1.542, 1.166, 13.83], [-0.342, 6.056, 13.845], [-1.376, 2.636, 13.889], [-5.514, 6.466, 13.951], [3.948, 2.428, 13.995], [1.238, 5.823, 16.05], [0.288, 1.739, 16.081], [-1.76, 7.063, 16.055], [-4.616, 8.4, 16.094], [-0.95, 4.259, 16.04], [2.437, 3.377, 16.054], [-4.011, 5.682, 16.037], [-2.346, 9.71, 16.081], [0.981, 3.703, 18.257], [3.92, 2.455, 18.245], [-2.676, 5.145, 18.274], [-5.514, 6.398, 18.28], [-1.482, 2.647, 18.198], [1.597, 1.126, 18.24], [-0.223, 6.21, 18.257], [-3.171, 7.699, 18.362], [0.159, 1.719, 20.423], [-4.767, 8.494, 20.412], [1.346, 5.887, 20.476], [-1.468, 7.047, 20.54], [2.383, 3.3, 20.371], [-2.41, 9.613, 20.482], [-0.849, 4.379, 20.363], [-3.868, 5.858, 20.6]]}}, {"contact_face": "(110)", "contact_strains_percent": [4.1, -5.5], "area_angstrom2": 57.4, "formula": "C56Ru28Si64Ta26", "electron_barrier_eV": 0.82, "hole_barrier_eV": 2.09, "interface_energy_J_per_m2": 1.36, "rough_electron_barrier_at_the_opposite_face_eV": 0.87, "k_mesh": [4, 4, 1], "largest_force_eV_per_angstrom": 0.106, "relaxation_settled": true, "thickest_mixed_layer_angstrom": 1.0, "contact_atoms": 54, "contact_atoms_over_3.6_angstrom_from_the_semiconductors": 36, "structure_from_the_learned_potential": {"lattice_angstrom": [[6.153, 5.329, 0.0], [-7.692, 2.664, 0.0], [2.871, 1.133, 37.088]], "species": ["Ta", "Ru", "Ru", "Ta", "Ru", "Ru", "Ta", "Ta", "Si", "Ru", "Ru", "Ru", "Ta", "Ta", "Ta", "Ru", "Si", "Si", "Si", "Si", "Si", "Si", "Si", "C", "C", "C", "C", "C", "C", "C", "Si", "Si", "Si", "Si", "Si", "Si", "Si", "C", "C", "C", "C", "C", "C", "C", "Si", "Si", "Si", "Si", "Si", "Si", "Si", "C", "C", "C", "C", "C", "C", "C", "Si", "Si", "Si", "Si", "Si", "Si", "Si", "C", "C", "C", "C", "C", "C", "C", "Si", "Si", "Si", "Si", "Si", "Si", "Si", "C", "C", "C", "C", "C", "C", "C", "Si", "Si", "Si", "Si", "Si", "Si", "Si", "C", "C", "C", "C", "C", "C", "C", "Si", "Si", "Si", "Si", "Si", "Si", "Si", "C", "C", "C", "C", "C", "C", "C", "Si", "Si", "Si", "Si", "Si", "Si", "Si", "C", "C", "C", "C", "C", "C", "C", "Si", "Si", "Si", "Si", "Si", "Si", "Si", "Ru", "Ru", "Ru", "Ru", "Ta", "Ta", "Ta", "Ta", "Ta", "Ta", "Ru", "Ru", "Ru", "Ta", "Ru", "Ta", "Ta", "Ta", "Ta", "Ru", "Ru", "Ru", "Ru", "Ta", "Ta", "Ta", "Ta", "Ru", "Ru", "Ru", "Ru", "Ta", "Ta", "Ta", "Ta", "Ru", "Ru", "Ru", "Ru"], "cartesian_positions_angstrom": [[-1.259, 2.12, -14.866], [4.662, 4.516, -14.695], [-1.101, 4.814, -14.674], [-0.387, 7.351, -14.557], [-4.01, 1.998, -14.714], [1.432, 2.069, -14.638], [1.712, 4.704, -14.664], [-3.686, 4.669, -14.42], [3.581, 5.891, -13.089], [-0.281, 0.93, -12.707], [-2.508, 3.006, -12.653], [3.004, 3.558, -12.474], [0.136, 3.616, -12.519], [-1.665, 6.115, -12.393], [-5.449, 3.432, -12.373], [1.495, 6.236, -12.101], [-0.021, 1.709, -10.449], [-1.579, 4.346, -10.441], [4.53, 4.496, -10.455], [-3.071, 1.851, -10.414], [-0.011, 7.089, -10.359], [1.591, 4.422, -10.37], [-4.561, 4.548, -10.295], [-1.585, 6.203, -9.861], [0.014, 3.523, -9.842], [-6.132, 3.559, -9.789], [1.54, 6.213, -9.758], [-1.576, 0.909, -9.755], [-3.091, 3.578, -9.679], [3.085, 3.601, -9.64], [-1.556, 6.21, -7.92], [0.004, 3.543, -7.905], [-6.138, 3.553, -7.876], [-1.547, 0.893, -7.873], [1.546, 6.22, -7.867], [-3.074, 3.559, -7.819], [3.081, 3.57, -7.792], [-0.004, 5.326, -7.297], [-1.536, 7.988, -7.286], [1.532, 2.662, -7.252], [-1.527, 2.665, -7.251], [-4.615, 2.66, -7.242], [-3.069, 5.338, -7.226], [3.074, 5.347, -7.222], [-4.617, 2.663, -5.342], [-3.069, 5.333, -5.335], [-1.531, 2.665, -5.349], [-0.002, 5.328, -5.37], [0.002, -0.002, -5.365], [1.534, 2.664, -5.349], [3.077, 5.338, -5.333], [-6.156, 3.552, -4.725], [3.076, 3.554, -4.72], [-3.074, 3.551, -4.722], [-1.531, 6.22, -4.723], [-1.533, 0.889, -4.724], [-0.0, 3.557, -4.724], [1.533, 6.215, -4.723], [-6.153, 3.553, -2.831], [3.077, 3.553, -2.831], [-3.077, 3.553, -2.831], [-1.538, 6.217, -2.831], [-1.538, 0.888, -2.831], [0.0, 3.553, -2.831], [1.538, 6.217, -2.831], [0.0, 1.776, -2.204], [1.538, 4.441, -2.204], [-4.615, 4.441, -2.204], [4.615, 4.441, -2.204], [-3.077, 1.776, -2.204], [-1.538, 4.441, -2.204], [0.0, 7.105, -2.204], [0.0, 1.776, -0.317], [1.538, 4.441, -0.317], [-4.615, 4.441, -0.317], [4.615, 4.441, -0.317], [-3.077, 1.776, -0.317], [-1.538, 4.441, -0.317], [0.0, 7.105, -0.317], [-4.615, 2.664, 0.307], [-3.077, 5.329, 0.307], [-1.538, 2.664, 0.307], [0.0, 5.329, 0.307], [0.0, 0.0, 0.307], [1.538, 2.664, 0.307], [3.077, 5.329, 0.307], [-4.615, 2.664, 2.2], [-3.077, 5.329, 2.2], [-1.538, 2.664, 2.2], [0.0, 5.329, 2.2], [0.0, 0.0, 2.2], [1.538, 2.664, 2.2], [3.077, 5.329, 2.2], [0.0, 1.776, 2.831], [1.538, 4.441, 2.831], [-4.615, 4.441, 2.831], [4.615, 4.441, 2.831], [-3.077, 1.776, 2.831], [-1.538, 4.441, 2.831], [0.0, 7.105, 2.831], [0.002, 1.772, 4.715], [1.537, 4.441, 4.713], [-4.617, 4.44, 4.714], [4.614, 4.439, 4.71], [-3.078, 1.77, 4.714], [-1.54, 4.436, 4.707], [-0.0, 7.105, 4.717], [-6.15, 3.551, 5.364], [3.074, 3.555, 5.347], [-3.079, 3.547, 5.342], [-1.541, 6.212, 5.337], [-1.537, 0.883, 5.351], [0.0, 3.55, 5.342], [1.536, 6.217, 5.362], [-1.546, 6.208, 7.209], [0.002, 3.548, 7.215], [-3.074, 3.545, 7.215], [3.069, 3.561, 7.225], [-1.53, 0.878, 7.233], [1.538, 6.218, 7.25], [-6.147, 3.552, 7.256], [-0.013, 5.321, 7.837], [-1.536, 2.658, 7.834], [-3.092, 5.322, 7.833], [-1.531, 7.97, 7.851], [1.542, 2.676, 7.864], [3.081, 5.336, 7.877], [-4.598, 2.669, 7.888], [-3.116, 5.281, 9.691], [-1.462, 2.694, 9.699], [-0.133, 5.325, 9.705], [-1.475, 7.85, 9.728], [1.475, 2.766, 9.743], [3.121, 5.338, 9.752], [-4.523, 2.718, 9.766], [1.495, 4.602, 11.252], [4.6, 4.382, 11.251], [-2.98, 1.784, 11.403], [-4.67, 4.464, 11.401], [-1.69, 4.424, 11.608], [0.179, 7.07, 11.6], [0.04, 1.702, 11.536], [1.718, 3.296, 13.516], [4.498, 5.628, 13.526], [-3.722, 3.181, 13.68], [-3.404, 5.72, 13.745], [-0.962, 2.847, 13.725], [-6.497, 3.3, 13.745], [-0.789, 5.743, 13.801], [1.851, 5.987, 13.783], [0.735, 7.193, 15.831], [-2.171, 4.38, 15.812], [0.089, 1.755, 15.913], [3.086, 4.499, 15.911], [-2.538, 1.679, 15.896], [0.548, 4.293, 15.89], [-5.012, 4.598, 15.914], [-2.005, 7.246, 15.886], [-0.829, 5.692, 17.919], [-3.698, 3.224, 17.899], [4.561, 5.719, 18.213], [1.673, 3.222, 18.26], [1.785, 5.989, 18.02], [-0.944, 2.938, 18.091], [-6.497, 3.138, 18.073], [-3.404, 5.799, 18.063], [-2.251, 4.456, 20.252], [0.776, 7.164, 20.198], [3.121, 4.581, 20.287], [0.034, 1.689, 20.336], [0.295, 4.609, 20.231], [-2.797, 1.935, 20.204], [-1.778, 6.983, 20.253], [-4.827, 4.383, 20.241]]}, "structure_relaxed_in_r2scan": {"lattice_angstrom": [[6.153, 5.329, 0.0], [-7.692, 2.664, 0.0], [2.904, 1.127, 37.134]], "species": ["Ta", "Ru", "Ru", "Ta", "Ru", "Ru", "Ta", "Ta", "Si", "Ru", "Ru", "Ru", "Ta", "Ta", "Ta", "Ru", "Si", "Si", "Si", "Si", "Si", "Si", "Si", "C", "C", "C", "C", "C", "C", "C", "Si", "Si", "Si", "Si", "Si", "Si", "Si", "C", "C", "C", "C", "C", "C", "C", "Si", "Si", "Si", "Si", "Si", "Si", "Si", "C", "C", "C", "C", "C", "C", "C", "Si", "Si", "Si", "Si", "Si", "Si", "Si", "C", "C", "C", "C", "C", "C", "C", "Si", "Si", "Si", "Si", "Si", "Si", "Si", "C", "C", "C", "C", "C", "C", "C", "Si", "Si", "Si", "Si", "Si", "Si", "Si", "C", "C", "C", "C", "C", "C", "C", "Si", "Si", "Si", "Si", "Si", "Si", "Si", "C", "C", "C", "C", "C", "C", "C", "Si", "Si", "Si", "Si", "Si", "Si", "Si", "C", "C", "C", "C", "C", "C", "C", "Si", "Si", "Si", "Si", "Si", "Si", "Si", "Ru", "Ru", "Ru", "Ru", "Ta", "Ta", "Ta", "Ta", "Ta", "Ta", "Ru", "Ru", "Ru", "Ta", "Ru", "Ta", "Ta", "Ta", "Ta", "Ru", "Ru", "Ru", "Ru", "Ta", "Ta", "Ta", "Ta", "Ru", "Ru", "Ru", "Ru", "Ta", "Ta", "Ta", "Ta", "Ru", "Ru", "Ru", "Ru"], "cartesian_positions_angstrom": [[-1.254, 2.065, -14.957], [4.689, 4.525, -14.73], [-1.017, 4.789, -14.666], [-0.348, 7.299, -14.594], [-3.978, 2.011, -14.739], [1.467, 2.056, -14.667], [1.765, 4.712, -14.735], [-3.643, 4.682, -14.458], [3.605, 5.843, -13.073], [-0.249, 0.936, -12.751], [-2.486, 2.934, -12.685], [3.147, 3.44, -12.468], [0.142, 3.603, -12.567], [-1.69, 6.148, -12.402], [-5.432, 3.437, -12.396], [1.508, 6.217, -12.103], [-0.03, 1.681, -10.477], [-1.572, 4.347, -10.459], [4.524, 4.487, -10.433], [-3.057, 1.873, -10.456], [-0.014, 7.088, -10.367], [1.582, 4.406, -10.382], [-4.559, 4.573, -10.295], [-1.581, 6.201, -9.846], [0.006, 3.5, -9.841], [-6.124, 3.558, -9.787], [1.548, 6.215, -9.777], [-1.587, 0.904, -9.742], [-3.098, 3.589, -9.678], [3.072, 3.617, -9.61], [-1.558, 6.209, -7.924], [0.003, 3.538, -7.918], [-6.142, 3.547, -7.888], [-1.556, 0.89, -7.876], [1.548, 6.217, -7.89], [-3.077, 3.559, -7.829], [3.076, 3.573, -7.782], [-0.005, 5.325, -7.296], [-1.539, 7.986, -7.279], [1.528, 2.656, -7.242], [-1.53, 2.666, -7.247], [-4.62, 2.656, -7.24], [-3.071, 5.336, -7.216], [3.067, 5.348, -7.208], [-4.617, 2.662, -5.349], [-3.068, 5.334, -5.336], [-1.531, 2.667, -5.353], [-0.0, 5.328, -5.374], [0.004, -0.006, -5.369], [1.53, 2.661, -5.349], [3.073, 5.339, -5.334], [-6.155, 3.551, -4.72], [3.074, 3.552, -4.715], [-3.076, 3.552, -4.718], [-1.529, 6.218, -4.719], [-1.531, 0.889, -4.721], [0.0, 3.559, -4.72], [1.531, 6.218, -4.716], [-6.153, 3.553, -2.831], [3.077, 3.553, -2.831], [-3.077, 3.553, -2.831], [-1.538, 6.217, -2.831], [-1.538, 0.888, -2.831], [0.0, 3.553, -2.831], [1.538, 6.217, -2.831], [0.0, 1.776, -2.204], [1.538, 4.441, -2.204], [-4.615, 4.441, -2.204], [4.615, 4.441, -2.204], [-3.077, 1.776, -2.204], [-1.538, 4.441, -2.204], [0.0, 7.105, -2.204], [0.0, 1.776, -0.317], [1.538, 4.441, -0.317], [-4.615, 4.441, -0.317], [4.615, 4.441, -0.317], [-3.077, 1.776, -0.317], [-1.538, 4.441, -0.317], [0.0, 7.105, -0.317], [-4.615, 2.664, 0.307], [-3.077, 5.329, 0.307], [-1.538, 2.664, 0.307], [0.0, 5.329, 0.307], [0.0, 0.0, 0.307], [1.538, 2.664, 0.307], [3.077, 5.329, 0.307], [-4.615, 2.664, 2.2], [-3.077, 5.329, 2.2], [-1.538, 2.664, 2.2], [0.0, 5.329, 2.2], [0.0, 0.0, 2.2], [1.538, 2.664, 2.2], [3.077, 5.329, 2.2], [0.0, 1.776, 2.831], [1.538, 4.441, 2.831], [-4.615, 4.441, 2.831], [4.615, 4.441, 2.831], [-3.077, 1.776, 2.831], [-1.538, 4.441, 2.831], [0.0, 7.105, 2.831], [0.001, 1.773, 4.722], [1.536, 4.445, 4.72], [-4.615, 4.443, 4.719], [4.613, 4.439, 4.714], [-3.077, 1.774, 4.721], [-1.537, 4.437, 4.713], [0.003, 7.105, 4.721], [-6.148, 3.552, 5.354], [3.074, 3.557, 5.344], [-3.076, 3.552, 5.338], [-1.54, 6.214, 5.329], [-1.539, 0.882, 5.35], [0.002, 3.55, 5.342], [1.54, 6.219, 5.363], [-1.545, 6.216, 7.206], [-0.002, 3.549, 7.231], [-3.072, 3.55, 7.221], [3.068, 3.557, 7.232], [-1.537, 0.879, 7.245], [1.537, 6.218, 7.265], [-6.147, 3.558, 7.252], [-0.022, 5.326, 7.842], [-1.54, 2.66, 7.846], [-3.084, 5.327, 7.832], [-1.528, 7.979, 7.844], [1.54, 2.675, 7.868], [3.078, 5.326, 7.887], [-4.599, 2.675, 7.881], [-3.088, 5.316, 9.7], [-1.513, 2.633, 9.729], [-0.172, 5.358, 9.71], [-1.482, 7.911, 9.724], [1.5, 2.754, 9.759], [3.099, 5.264, 9.781], [-4.524, 2.724, 9.764], [1.406, 4.609, 11.256], [4.671, 4.384, 11.268], [-3.049, 1.744, 11.362], [-4.615, 4.475, 11.373], [-1.692, 4.436, 11.627], [0.177, 7.115, 11.604], [0.045, 1.724, 11.531], [1.692, 3.266, 13.561], [4.687, 5.671, 13.571], [-3.695, 3.156, 13.625], [-3.393, 5.769, 13.722], [-0.902, 2.942, 13.735], [-6.5, 3.319, 13.742], [-0.71, 5.776, 13.751], [2.007, 5.848, 13.732], [0.804, 7.116, 15.741], [-2.106, 4.472, 15.761], [0.115, 1.792, 15.993], [3.179, 4.476, 15.972], [-2.542, 1.762, 15.846], [0.606, 4.33, 15.917], [-4.928, 4.515, 15.882], [-1.917, 7.244, 15.895], [-0.682, 5.794, 17.963], [-3.726, 3.149, 17.917], [4.689, 5.785, 18.206], [1.668, 3.137, 18.266], [1.932, 5.9, 18.029], [-1.099, 3.195, 18.078], [-6.356, 3.056, 18.078], [-3.285, 5.718, 18.064], [-2.2, 4.484, 20.291], [0.875, 7.126, 20.238], [3.227, 4.554, 20.213], [0.057, 1.694, 20.249], [0.381, 4.588, 20.246], [-2.713, 1.936, 20.218], [-1.692, 6.997, 20.281], [-4.77, 4.343, 20.264]]}}], "notes_on_the_results": {"notes": ["in 1 of its 4 cells the two crystals have mixed, so the interface isn't abrupt: the barrier there is that of the mixed layer found, and not of the contact's own crystal and face, and the interface energy includes the heat of that reaction, as far as this thin cell and short search let it go", "the search could add or remove atoms at the chemical potentials given, as if from a reservoir, and the interface energy includes what that gained; had the two crystals been their only source, with pure elements left over, the same cells would give 1.62 J/m², or less if those elements reacted in turn", "the learned potential has this contact's own cell up to 4% from r²SCAN's, so its choice of cells, and the strain energy that the interface energy rests on, are less sure"]}, "run_times": ["structure search with the learned potential PET-MAD, 4 runs (174 to 223 atoms): 619 to 790 s each on 16 vCPUs (AMD EPYC).", "r²SCAN relaxation in our DFT code, 4 runs (174 to 223 atoms): 310 to 1,066 s each on 16 vCPUs (Intel Xeon).", "r²SCAN single point in our DFT code (186 atoms): 1,449 s on 16 vCPUs (Intel Xeon).", "r²SCAN single point in our DFT code, 3 runs (174 to 223 atoms): 194 to 339 s each on 16 vCPUs (Intel Xeon)."]}